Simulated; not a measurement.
{"series": "Ions by the loss of I from SiIX, in the gas", "what_changes": "the ligand X", "about": "These values are gathered from the members' own records, and the series may have further members that aren't given here. A pair of members is compared in the methods that have both. The methods disagree on it if two put it in opposite orders, each by more than any stated margin, and it's otherwise too close to tell if one is within that margin. Signs are counted likewise. A percentage is null where the mean size is within the margin. Agreement between methods doesn't show that they're right.", "quantities": [{"quantity": "the threshold at 0 K of dissociative attachment, with the electron on what is lost, in eV", "methods_and_checks": ["A threshold is the least energy that an electron has to bring for the parts at rest, with no barrier or resonance calculated, and a negative one means that the step gives out energy. Single points in PySCF, in a triple-zeta basis with diffuse functions (quadruple zeta for CCSD(T)), on ωB97X-D3(BJ) structures, with a shared spin–orbit shift and, unless the value is vertical, zero-point energy. A member may never have been made. Each ion has the lowest form that any start reached. Other isomers weren't searched for, and may lie lower. Thresholds of attachment aren't checked against measurements."], "members": [{"member": "e⁻ + SiHI → SiH + I⁻ (X = H)", "ωB97M-V": 0.06, "PBE0-D3(BJ)": 0.08, "r²SCAN-D4": 0.03, "B2GP-PLYP-D3(BJ)": 0.07, "CCSD(T)": 0.0}, {"member": "e⁻ + SiMeI → SiMe + I⁻ (X = Me)", "ωB97M-V": 0.14, "PBE0-D3(BJ)": 0.14, "r²SCAN-D4": 0.07, "B2GP-PLYP-D3(BJ)": 0.15, "CCSD(T)": 0.07}, {"member": "e⁻ + SiFI → SiF + I⁻ (X = F)", "ωB97M-V": 0.15, "PBE0-D3(BJ)": 0.15, "r²SCAN-D4": 0.13, "B2GP-PLYP-D3(BJ)": 0.15, "CCSD(T)": 0.08}, {"member": "e⁻ + SiClI → SiCl + I⁻ (X = Cl)", "ωB97M-V": -0.01, "PBE0-D3(BJ)": 0.01, "r²SCAN-D4": -0.04, "B2GP-PLYP-D3(BJ)": 0.01, "CCSD(T)": -0.08}, {"member": "e⁻ + SiBrI → SiBr + I⁻ (X = Br)", "ωB97M-V": -0.05, "PBE0-D3(BJ)": -0.03, "r²SCAN-D4": -0.08, "B2GP-PLYP-D3(BJ)": -0.02, "CCSD(T)": -0.12}, {"member": "e⁻ + SiI2 → SiI + I⁻ (X = I)", "ωB97M-V": -0.11, "PBE0-D3(BJ)": -0.09, "r²SCAN-D4": -0.16, "B2GP-PLYP-D3(BJ)": -0.08, "CCSD(T)": -0.19}, {"member": "e⁻ + SiI(NMe2) → Si(NMe2) + I⁻ (X = NMe2, dimethylamido)", "ωB97M-V": 0.09, "PBE0-D3(BJ)": 0.07, "r²SCAN-D4": -0.01, "B2GP-PLYP-D3(BJ)": 0.1, "CCSD(T)": 0.01}, {"member": "e⁻ + SiI(OMe) → Si(OMe) + I⁻ (X = OMe, methoxo)", "ωB97M-V": 0.23, "PBE0-D3(BJ)": 0.22, "r²SCAN-D4": 0.16, "B2GP-PLYP-D3(BJ)": 0.23, "CCSD(T)": 0.14}], "agreement": {"margin": 0.05, "all methods": {"on_each_member's_sign": {"agree": 4, "disagree": 0, "too_close_to_tell": 4}, "on_each_pair's_order": {"agree": 20, "disagree": 0, "too_close_to_tell": 8}}, "PBE0-D3(BJ) against ωB97M-V": {"on_each_member's_sign": {"agree": 6, "disagree": 0, "too_close_to_tell": 2}, "on_each_pair's_order": {"agree": 24, "disagree": 0, "too_close_to_tell": 4}, "mean_difference": 0.00625, "mean_absolute_difference_as_percent_of_the_mean_size": 13.1, "mean_absolute_difference_in_changes_between_members_as_percent_of_their_mean_size": 13.2}, "r²SCAN-D4 against ωB97M-V": {"on_each_member's_sign": {"agree": 4, "disagree": 0, "too_close_to_tell": 4}, "on_each_pair's_order": {"agree": 21, "disagree": 0, "too_close_to_tell": 7}, "mean_difference": -0.05, "mean_absolute_difference_as_percent_of_the_mean_size": 47.6, "mean_absolute_difference_in_changes_between_members_as_percent_of_their_mean_size": 23.3}, "B2GP-PLYP-D3(BJ) against ωB97M-V": {"on_each_member's_sign": {"agree": 6, "disagree": 0, "too_close_to_tell": 2}, "on_each_pair's_order": {"agree": 23, "disagree": 0, "too_close_to_tell": 5}, "mean_difference": 0.0138, "mean_absolute_difference_as_percent_of_the_mean_size": 13.1, "mean_absolute_difference_in_changes_between_members_as_percent_of_their_mean_size": 10.1}, "CCSD(T) against ωB97M-V": {"on_each_member's_sign": {"agree": 4, "disagree": 0, "too_close_to_tell": 4}, "on_each_pair's_order": {"agree": 24, "disagree": 0, "too_close_to_tell": 4}, "mean_difference": -0.0737, "mean_absolute_difference_as_percent_of_the_mean_size": 70.2, "mean_absolute_difference_in_changes_between_members_as_percent_of_their_mean_size": 7.5}}}, {"quantity": "the threshold at 0 K of dissociative ionisation, in eV", "methods_and_checks": ["A threshold is the least energy that an electron has to bring for the parts at rest, with no barrier or resonance calculated, and a negative one means that the step gives out energy. Single points in PySCF, in a triple-zeta basis with diffuse functions (quadruple zeta for CCSD(T)), on ωB97X-D3(BJ) structures, with a shared spin–orbit shift and, unless the value is vertical, zero-point energy. A member may never have been made. Each ion has the lowest form that any start reached. Other isomers weren't searched for, and may lie lower. The check that follows covers only the members that are marked as within it. On 16 measured thresholds of dissociative ionisation (of halomethanes, three hydrides and three carbonyls), ωB97M-V is off by a mean of 0.25 eV (2.1%), which passes the limit of 3% that was set beforehand, as do its trends."], "members": [{"member": "e⁻ + SiHI → SiH⁺ + I + 2 e⁻ (X = H)", "ωB97M-V": 10.71, "PBE0-D3(BJ)": 11.13, "r²SCAN-D4": 11.24, "B2GP-PLYP-D3(BJ)": 10.85, "CCSD(T)": 10.86}, {"member": "e⁻ + SiMeI → SiMe⁺ + I + 2 e⁻ (X = Me)", "ωB97M-V": 9.85, "PBE0-D3(BJ)": 10.2, "r²SCAN-D4": 10.25, "B2GP-PLYP-D3(BJ)": 10.02, "CCSD(T)": 10.02}, {"member": "e⁻ + SiFI → SiF⁺ + I + 2 e⁻ (X = F)", "ωB97M-V": 10.24, "PBE0-D3(BJ)": 10.65, "r²SCAN-D4": 10.7, "B2GP-PLYP-D3(BJ)": 10.4, "CCSD(T)": 10.38}, {"member": "e⁻ + SiClI → SiCl⁺ + I + 2 e⁻ (X = Cl)", "ωB97M-V": 10.04, "PBE0-D3(BJ)": 10.42, "r²SCAN-D4": 10.44, "B2GP-PLYP-D3(BJ)": 10.2, "CCSD(T)": 10.16}, {"member": "e⁻ + SiBrI → SiBr⁺ + I + 2 e⁻ (X = Br)", "ωB97M-V": 9.98, "PBE0-D3(BJ)": 10.33, "r²SCAN-D4": 10.35, "B2GP-PLYP-D3(BJ)": 10.12, "CCSD(T)": 10.09}, {"member": "e⁻ + SiI2 → SiI⁺ + I + 2 e⁻ (X = I)", "ωB97M-V": 9.9, "PBE0-D3(BJ)": 10.21, "r²SCAN-D4": 10.2, "B2GP-PLYP-D3(BJ)": 9.99, "CCSD(T)": 9.93}, {"member": "e⁻ + SiI(NMe2) → Si(NMe2)⁺ + I + 2 e⁻ (X = NMe2, dimethylamido)", "ωB97M-V": 9.25, "PBE0-D3(BJ)": 9.57, "r²SCAN-D4": 9.58, "B2GP-PLYP-D3(BJ)": 9.36, "CCSD(T)": 9.35}, {"member": "e⁻ + SiI(OMe) → Si(OMe)⁺ + I + 2 e⁻ (X = OMe, methoxo)", "ωB97M-V": 9.18, "PBE0-D3(BJ)": 9.54, "r²SCAN-D4": 9.54, "B2GP-PLYP-D3(BJ)": 9.29, "CCSD(T)": 9.29}], "agreement": {"margin": 0.05, "all methods": {"on_each_member's_sign": {"agree": 8, "disagree": 0}, "on_each_pair's_order": {"agree": 26, "disagree": 0, "too_close_to_tell": 2}}, "PBE0-D3(BJ) against ωB97M-V": {"on_each_member's_sign": {"agree": 8, "disagree": 0}, "on_each_pair's_order": {"agree": 26, "disagree": 0, "too_close_to_tell": 2}, "mean_difference": 0.363, "mean_absolute_difference_as_percent_of_the_mean_size": 3.7, "mean_absolute_difference_in_changes_between_members_as_percent_of_their_mean_size": 8.1}, "r²SCAN-D4 against ωB97M-V": {"on_each_member's_sign": {"agree": 8, "disagree": 0}, "on_each_pair's_order": {"agree": 26, "disagree": 0, "too_close_to_tell": 2}, "mean_difference": 0.394, "mean_absolute_difference_as_percent_of_the_mean_size": 4.0, "mean_absolute_difference_in_changes_between_members_as_percent_of_their_mean_size": 14.8}, "B2GP-PLYP-D3(BJ) against ωB97M-V": {"on_each_member's_sign": {"agree": 8, "disagree": 0}, "on_each_pair's_order": {"agree": 27, "disagree": 0, "too_close_to_tell": 1}, "mean_difference": 0.135, "mean_absolute_difference_as_percent_of_the_mean_size": 1.4, "mean_absolute_difference_in_changes_between_members_as_percent_of_their_mean_size": 5.9}, "CCSD(T) against ωB97M-V": {"on_each_member's_sign": {"agree": 8, "disagree": 0}, "on_each_pair's_order": {"agree": 27, "disagree": 0, "too_close_to_tell": 1}, "mean_difference": 0.116, "mean_absolute_difference_as_percent_of_the_mean_size": 1.2, "mean_absolute_difference_in_changes_between_members_as_percent_of_their_mean_size": 8.2}}}, {"quantity": "the threshold at 0 K of dissociative attachment, with the electron on what remains, in eV", "methods_and_checks": ["A threshold is the least energy that an electron has to bring for the parts at rest, with no barrier or resonance calculated, and a negative one means that the step gives out energy. Single points in PySCF, in a triple-zeta basis with diffuse functions (quadruple zeta for CCSD(T)), on ωB97X-D3(BJ) structures, with a shared spin–orbit shift and, unless the value is vertical, zero-point energy. A member may never have been made. Each ion has the lowest form that any start reached. Other isomers weren't searched for, and may lie lower. Thresholds of attachment aren't checked against measurements."], "members": [{"member": "e⁻ + SiHI → SiH⁻ + I (X = H)", "ωB97M-V": 1.86, "PBE0-D3(BJ)": 1.71, "r²SCAN-D4": 1.57, "B2GP-PLYP-D3(BJ)": 1.84, "CCSD(T)": 1.69}, {"member": "e⁻ + SiMeI → SiMe⁻ + I (X = Me)", "ωB97M-V": 2.36, "PBE0-D3(BJ)": 2.21, "r²SCAN-D4": 2.08, "B2GP-PLYP-D3(BJ)": 2.32, "CCSD(T)": 2.18}, {"member": "e⁻ + SiFI → SiF⁻ + I (X = F)", "ωB97M-V": 2.33, "PBE0-D3(BJ)": 2.17, "r²SCAN-D4": 2.11, "B2GP-PLYP-D3(BJ)": 2.29, "CCSD(T)": 2.19}, {"member": "e⁻ + SiClI → SiCl⁻ + I (X = Cl)", "ωB97M-V": 1.81, "PBE0-D3(BJ)": 1.67, "r²SCAN-D4": 1.6, "B2GP-PLYP-D3(BJ)": 1.76, "CCSD(T)": 1.64}, {"member": "e⁻ + SiBrI → SiBr⁻ + I (X = Br)", "ωB97M-V": 1.64, "PBE0-D3(BJ)": 1.52, "r²SCAN-D4": 1.45, "B2GP-PLYP-D3(BJ)": 1.61, "CCSD(T)": 1.46}, {"member": "e⁻ + SiI2 → SiI⁻ + I (X = I)", "ωB97M-V": 1.4, "PBE0-D3(BJ)": 1.31, "r²SCAN-D4": 1.22, "B2GP-PLYP-D3(BJ)": 1.4, "CCSD(T)": 1.23}, {"member": "e⁻ + SiI(NMe2) → Si(NMe2)⁻ + I (X = NMe2, dimethylamido)", "note": "The singlet of Si(NMe2)⁻ lies too close to its triplet to be sure of its spin.", "ωB97M-V": 2.96, "PBE0-D3(BJ)": 2.81, "r²SCAN-D4": 2.7, "B2GP-PLYP-D3(BJ)": 2.94, "CCSD(T)": 2.81}, {"member": "e⁻ + SiI(OMe) → Si(OMe)⁻ + I (X = OMe, methoxo)", "ωB97M-V": 2.79, "PBE0-D3(BJ)": 2.62, "r²SCAN-D4": 2.53, "B2GP-PLYP-D3(BJ)": 2.76, "CCSD(T)": 2.62}], "agreement": {"margin": 0.05, "all methods": {"on_each_member's_sign": {"agree": 8, "disagree": 0}, "on_each_pair's_order": {"agree": 26, "disagree": 0, "too_close_to_tell": 2}}, "PBE0-D3(BJ) against ωB97M-V": {"on_each_member's_sign": {"agree": 8, "disagree": 0}, "on_each_pair's_order": {"agree": 26, "disagree": 0, "too_close_to_tell": 2}, "mean_difference": -0.141, "mean_absolute_difference_as_percent_of_the_mean_size": 6.6, "mean_absolute_difference_in_changes_between_members_as_percent_of_their_mean_size": 4.2}, "r²SCAN-D4 against ωB97M-V": {"on_each_member's_sign": {"agree": 8, "disagree": 0}, "on_each_pair's_order": {"agree": 26, "disagree": 0, "too_close_to_tell": 2}, "mean_difference": -0.236, "mean_absolute_difference_as_percent_of_the_mean_size": 11.0, "mean_absolute_difference_in_changes_between_members_as_percent_of_their_mean_size": 7.5}, "B2GP-PLYP-D3(BJ) against ωB97M-V": {"on_each_member's_sign": {"agree": 8, "disagree": 0}, "on_each_pair's_order": {"agree": 26, "disagree": 0, "too_close_to_tell": 2}, "mean_difference": -0.0288, "mean_absolute_difference_as_percent_of_the_mean_size": 1.3, "mean_absolute_difference_in_changes_between_members_as_percent_of_their_mean_size": 2.7}, "CCSD(T) against ωB97M-V": {"on_each_member's_sign": {"agree": 8, "disagree": 0}, "on_each_pair's_order": {"agree": 26, "disagree": 0, "too_close_to_tell": 2}, "mean_difference": -0.166, "mean_absolute_difference_as_percent_of_the_mean_size": 7.8, "mean_absolute_difference_in_changes_between_members_as_percent_of_their_mean_size": 2.3}}}]}